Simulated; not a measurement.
{"formula": "SrZnO2", "space_group": "Pnma", "property": "quasiparticle band gap", "method": {"name": "G₀W₀ from r²SCAN with the DFT code's correction for the incomplete basis and the self-energy's off-diagonal terms, without phonons or spin–orbit coupling, but for the values that name the coupling", "program": "The DFT code, with the basis correction and the off-diagonal terms from", "known_error": "In our tests on 8 compounds of Zn, G₀W₀ from r²SCAN with the basis correction and the self-energy's diagonal alone missed 4 measured band gaps by 0.3 eV on average (by 11% in the median) and by 0.6 at worst, and was too wide in 3 and too narrow in 1. It lay from 0.13 eV below to 1.20 eV above the 4 measured optical gaps, which excitons can lower, and differed from them by 18% in the median. Spin–orbit coupling was included in those tests. This record also has the off-diagonal terms, which usually narrow the gaps of Zn's oxides. With them and with spin–orbit coupling, in 3 compounds of Zn, G₀W₀ from r²SCAN missed 3 measured band gaps by 0.2 eV on average (by 9% in the median) and by 0.3 at worst, and was too wide in 2 and too narrow in 1."}, "notes": ["For the gap with spin–orbit coupling, each band edge is moved as the coupling moves it in r²SCAN.", "Excitons absorb light below this gap: by some tens of meV in a covalent semiconductor, by up to several tenths of an eV in an oxide, and by 1 to 4 eV where molecular ions or separate groups, such as NO₂⁻ or VO₄³⁻, hold them."], "caution": "Some of these results are doubtful; see the notes after them.", "values": {"band_gap_eV": 4.54, "gap_type": "direct, or nearly so", "valence_top_at": "Γ", "conduction_bottom_at": "Γ", "least_direct_gap_eV": 4.54, "numerical_error_eV": 0.25, "quasiparticle_weight_at_valence_top": 0.77, "quasiparticle_weight_at_conduction_bottom": 0.83, "gap_between_the_same_states_in_r²SCAN_eV": 2.78, "gap_between_the_same_states_with_bare_exchange_eV": 12.2, "band_gap_with_spin_orbit_eV": 4.54, "least_direct_gap_with_spin_orbit_eV": 4.54}, "measured": ["Measured on SrZnO2 (Pnma): band gap 3.95 eV (nanostructure, optical absorption edge)."], "structure": {"cell": {"a": 5.818, "b": 3.337, "c": 11.331}, "sites": [["Sr", "4c", 0.1924, 0.25, 0.1311], ["Zn", "4c", 0.2935, 0.25, 0.8689], ["O", "4c", 0.049, 0.25, 0.7418], ["O", "4c", 0.2619, 0.25, 0.4585]], "relaxed_in": "r²SCAN", "starting_structure": "a measured one from the Crystallography Open Database"}, "ground_state": {"method": "r²SCAN", "program": "dft", "energy_above_hull_meV_per_atom": 0, "band_gap_eV": 2.78, "magnetic_order": "none"}, "notes_on_the_results": {"notes": ["Other k-points, in another valley or along a flat band, lie so near an edge in energy that whether the gap is direct is too close to tell.", "On 30 k-points, with the screening and the empty bands cut off at 100 eV, G₀W₀'s gap is an unconverged 4.06 eV between the two states that form the edges with the basis correction, but before the bands mix. Extrapolating the mesh, from 18 and 30 points, changes that by 0.00 eV. The DFT code's own correction for the incomplete basis, taken from two further runs on that finer mesh, one without it and one with it and with the program's own choice of bands and screening cutoff, changes it by +0.54 eV. The self-energy's off-diagonal terms, which let the bands mix, are from one more run on that mesh, and change the gap by −0.07 eV. The numerical error is about ±0.25 eV, mostly from the basis. The basis's share of that error isn't measured for this crystal, but is taken as 40% of the correction, and at least 0.25 eV. That of the mixing isn't estimated, and is left out.", "Where r²SCAN mixes Zn's filled 3d levels into the valence top, the off-diagonal terms can undo part of that and raise the top, though no second code has checked by how much.", "The weights Z, the gaps between the same states and any remark on the bands' order are for the states before they mix.", "The compact d levels of Zn converge very slowly with the basis in GW, so where they form a band edge, the gap rests on the DFT code's correction for that basis, and may be off by a few tenths of an eV. Its accuracy isn't established for Zn, where the error may be larger.", "Spin–orbit coupling changes r²SCAN's gap by under 0.02 eV.", "The quasiparticle equation is linearised, but for the off-diagonal terms' effect, which is the difference between its roots with and without them. The weights Z are from the runs without the basis correction.", "The DFT code gives the quasiparticle levels and their correction for the basis, and our own scripts extrapolate them in k-points and interpolate them onto a denser mesh of k-points.", "The remaining notes are on the crystal's structure and ground state.", "Learned potentials relaxed some other structures of this formula and put them higher, and DFT didn't calculate them, so one may still be lower."]}, "run_times": {"this_property": ["G₀W₀@r²SCAN quasiparticle energies with their ground state (16 atoms, 18 k-points, 568 bands, 100 eV screening cutoff): 7.2 min on 4 vCPUs (Intel Xeon).", "G₀W₀@r²SCAN quasiparticle energies with their ground state (16 atoms, 30 k-points, 568 bands, 100 eV screening cutoff): 3.4 min on 16 vCPUs (AMD EPYC).", "r²SCAN single point with band energies (16 atoms, 40 k-points, bands at 13 k-points): 9 s on 4 vCPUs (AMD EPYC).", "G₀W₀@r²SCAN quasiparticle energies without the basis correction, with their ground state (16 atoms, 30 k-points, 568 bands, 100 eV screening cutoff): 3.0 min on 4 vCPUs (Intel Xeon).", "G₀W₀@r²SCAN quasiparticle energies with the basis correction, with their ground state (16 atoms, 30 k-points, 368 bands, 101 eV screening cutoff): 2.2 min on 4 vCPUs (Intel Xeon).", "G₀W₀@r²SCAN quasiparticle energies with the basis correction and off-diagonal terms, with their ground state (16 atoms, 30 k-points, 368 bands, 101 eV screening cutoff): 79 s on 4 vCPUs (Intel Xeon).", "r²SCAN+SOC single point with band energies (16 atoms, 40 k-points, with a search for the band edges): 2.3 min on 16 vCPUs (AMD EPYC).", "Together these used 2.4 vCPU-hours."]}}